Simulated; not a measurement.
{"formula": "V16SiC4", "space_group": "C2/m", "property": "electric field gradients and quadrupole couplings", "method": {"name": "r²SCAN", "program": "dft", "known_error": "In our tests on 74 crystals, 83 quadrupole couplings of various elements lay typically 10% from the measured ones, and within 25% four times in five, though small ones can be far off."}, "notes": ["The gradients are for atoms at rest. Vzz is the tensor's principal value of largest size. A coupling is the size of eQVzz/h, for the isotope's tabulated quadrupole moment Q (Stone, IAEA, INDC(NDS)-0833, 2021). A site's number counts its element's sites in the structure's order."], "caution": "Some of these results are doubtful; see the notes after them.", "values": {"sites": {"V1": {"Vzz_1e21_V_per_m2": 2.8, "asymmetry": 0.28, "Vzz_axis": "at 59° to its shortest bond (to C)", "isotope": "51V", "quadrupole_coupling_size_MHz": 3.52, "highest_NQR_line_MHz": 0.749}, "V2": {"Vzz_1e21_V_per_m2": 3.52, "asymmetry": 0.72, "Vzz_axis": "at 84° to its shortest bond (to C)", "isotope": "51V", "quadrupole_coupling_size_MHz": 4.42, "highest_NQR_line_MHz": 0.896}, "V3": {"Vzz_1e21_V_per_m2": 2.91, "asymmetry": 0.03, "Vzz_axis": "at 78° to its shortest bond (to C)", "isotope": "51V", "quadrupole_coupling_size_MHz": 3.66, "highest_NQR_line_MHz": 0.785}, "V4": {"Vzz_1e21_V_per_m2": -2.75, "asymmetry": 0.42, "Vzz_axis": "along b", "isotope": "51V", "quadrupole_coupling_size_MHz": 3.46, "highest_NQR_line_MHz": 0.728}, "V5": {"Vzz_1e21_V_per_m2": 4.64, "asymmetry": 0.86, "Vzz_axis": "at 89° to its shortest bond (to C)", "isotope": "51V", "quadrupole_coupling_size_MHz": 5.83, "highest_NQR_line_MHz": 1.15}, "V6": {"Vzz_1e21_V_per_m2": 2.58, "asymmetry": 0.8, "Vzz_axis": "at 76° to its shortest bond (to C)", "isotope": "51V", "quadrupole_coupling_size_MHz": 3.25, "highest_NQR_line_MHz": 0.648}, "Si": {"Vzz_1e21_V_per_m2": -1.26, "asymmetry": 0.25}, "C": {"Vzz_1e21_V_per_m2": 1.0, "asymmetry": 0.49}}}, "structure": {"cell": {"a": 10.301, "b": 7.942, "c": 6.643, "beta": 117.51}, "sites": [["V", "4g", 0, 0.3235, 0], ["V", "4i", 0.1122, 0, 0.2225], ["V", "4i", 0.28, 0, 0.7041], ["V", "4i", 0.371, 0, 0.2397], ["V", "8j", 0.1155, 0.2807, 0.4591], ["V", "8j", 0.145, 0.1578, 0.8718], ["Si", "2c", 0, 0, 0.5], ["C", "8j", 0.2112, 0.2254, 0.2203]], "relaxed_in": "r²SCAN", "starting_structure": "a guess, made by putting other elements into another crystal's structure, and relaxing or resizing it with learned potentials"}, "ground_state": {"method": "r²SCAN", "program": "dft", "energy_above_hull_meV_per_atom": 36, "magnetic_order": "none"}, "notes_on_the_results": {"notes": ["By Löwdin's projections, V2's d orbitals hold 3.95 electrons, and dxy + dx²−y² − (dxz + dyz)/2 − dz² is +0.02, with z along the axis of Vzz; V3's d orbitals hold 4.01 electrons, and dxy + dx²−y² − (dxz + dyz)/2 − dz² is +0.01, with z along the axis of Vzz; V5's d orbitals hold 3.96 electrons, and dxy + dx²−y² − (dxz + dyz)/2 − dz² is +0.05, with z along the axis of Vzz. These counts move charge from anions to cations, so they compare only between sites with like neighbours, and to about 0.03 electron. A positive imbalance makes Vzz more positive, but uneven p orbitals, which aren't counted, often outweigh it.", "At Si and C, a coarser mesh of k-points may change the gradient by up to a quarter, or by 0.04 × 10²¹ V/m² where it is small.", "Where the asymmetry is near 1, Vzz's sign and axis say little."]}, "run_times": {"this_property": ["r²SCAN single point with electric field gradients, 2 runs (21 atoms): 32 s (392 k-points) and 51 s (800 k-points) on 16 vCPUs (AMD EPYC).", "r²SCAN single point (21 atoms, 392 k-points): 44 s on 16 vCPUs (AMD EPYC).", "Together these used 34 vCPU-minutes."]}}